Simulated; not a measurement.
{"formula": "CdGa2Se4", "space_group": "I-4", "property": "Raman spectrum", "method": {"name": "harmonic modes at Γ, from force constants by displacements in r²SCAN+rVV10, and Born charges and Raman tensors by perturbation theory in r²SCAN, with Placzek's formula for a powder's areas at 532 nm and 300 K, off resonance", "program": "The DFT code, with our own scripts for the modes, their symmetries and their areas", "known_error": "In our tests on 40 insulators, half of 110 measured Raman lines were met within 1.4%, and nine in ten within 7%; the line of largest area was the one that is measured strongest in 8 of 10 crystals (whose spectra we took from memory), and no efficiency was set against a measured one."}, "notes": ["Strongest means of largest area. Widths aren't calculated, and a narrow line may stand taller.", "Only a few kinds of bond are examined in naming a mode's motion, so it may also stretch others.", "Stability away from Γ wasn't calculated.", "The remaining notes are on the crystal's structure and ground state.", "The gap in r²SCAN+rVV10 is typically 20 to 30% too narrow, by our tests."], "caution": "Some of these results are doubtful; see the notes after them.", "values": {"lines_allowed_by_symmetry": 13, "strongest_line_cm-1": 138, "strongest_line_percent_of_area": 56, "strongest_line_efficiency_1e-9_per_cm_per_sr": 2700, "total_efficiency_1e-9_per_cm_per_sr": 4900, "lines": [{"frequency_cm-1": 65, "symmetry": "E", "area_percent_of_strongest": 33, "kinetic_energy_and_motion": "Se 49%, Cd 39%"}, {"frequency_cm-1": 73, "symmetry": "B", "area_percent_of_strongest": 2, "kinetic_energy_and_motion": "Cd 52%, Se 25%, Ga 23%"}, {"frequency_cm-1": 102, "symmetry": "E", "area_percent_of_strongest": 18, "kinetic_energy_and_motion": "Se 50%, Ga 45%"}, {"frequency_cm-1": 120, "symmetry": "B", "area_percent_of_strongest": 3, "kinetic_energy_and_motion": "Se 63%, Ga 36%"}, {"frequency_cm-1": 138, "symmetry": "A", "area_percent_of_strongest": 100, "kinetic_energy_and_motion": "Se 100%"}, {"frequency_cm-1": 174, "symmetry": "E", "area_percent_of_strongest": 5, "kinetic_energy_and_motion": "Se 59%, Cd 36%"}, {"frequency_cm-1": 183, "symmetry": "A", "area_percent_of_strongest": 7, "kinetic_energy_and_motion": "Se 100%"}, {"frequency_cm-1": 192, "symmetry": "B", "area_percent_of_strongest": 1, "kinetic_energy_and_motion": "Se 61%, Cd 27%"}, {"frequency_cm-1": 205, "symmetry": "A", "area_percent_of_strongest": 1, "kinetic_energy_and_motion": "Se 100%; stretches Ga–Se"}, {"frequency_cm-1": 216, "symmetry": "B", "area_percent_of_strongest": 1, "kinetic_energy_and_motion": "Se 50%, Ga 49%; stretches Ga–Se"}, {"frequency_cm-1": 237, "symmetry": "E", "area_percent_of_strongest": 3, "kinetic_energy_and_motion": "Ga 52%, Se 48%; stretches Ga–Se"}, {"frequency_cm-1": 250, "symmetry": "E", "area_percent_of_strongest": 2, "kinetic_energy_and_motion": "Ga 62%, Se 38%; stretches Ga–Se"}, {"frequency_cm-1": 259, "symmetry": "B", "area_percent_of_strongest": "<1", "kinetic_energy_and_motion": "Ga 55%, Se 45%; stretches Ga–Se"}], "optical_modes_by_where_symmetry_allows_them": {"Raman": "3A", "Raman and infrared": "5B + 5E"}, "mean_electronic_permittivity": 6.62}, "measured": ["The measured highest Raman-active phonon that isn't an LO mode is 257 cm⁻¹, at room temperature, by Raman scattering, on a single crystal (Gomis et al., Journal of Applied Physics, 2012).", "A measured frequency includes anharmonicity, which a harmonic one leaves out, and a mode that the measurement doesn't see can lie higher.", "Measured: electronic permittivity 6.2 (along c).", "Measured: electronic permittivity 6.7 (in the basal plane)."], "structure": {"cell": {"a": 5.764, "c": 10.745}, "sites": [["Cd", "2a", 0, 0, 0], ["Ga", "2b", 0, 0, 0.5], ["Ga", "2c", 0, 0.5, 0.25], ["Se", "8g", 0.2399, 0.2251, 0.3611]], "relaxed_in": "r²SCAN+rVV10", "starting_structure": "a measured one from the Crystallography Open Database"}, "ground_state": {"method": "r²SCAN+rVV10", "program": "dft", "energy_above_hull_meV_per_atom": 0, "magnetic_order": "none"}, "notes_on_the_results": {"notes": ["In the vibration at 138 cm⁻¹, with the largest move of an atom taken as 0.1 Å, the first-order changes of length include +0.03 to +0.04 Å for Ga–Se (2.41 to 2.42 Å long) and +0.04 Å for Cd–Se (2.64 Å long).", "For the three strongest lines, the sites with at least 15% of the kinetic energy are: Se (100%) in the A line at 138 cm⁻¹; Se (49%) and Cd (39%) in the E line at 65 cm⁻¹; Se (50%) and Ga1 (30%) in the E line at 102 cm⁻¹. An element's sites are numbered in the structure's order.", "With a least direct gap of only 1.96 eV in r²SCAN+rVV10, the Raman strengths are rough, and in our test a gap of 1.2 eV gave ZnO the wrong strongest line. They grow fast as a gap narrows, so any error in the gap shows in them, and a laser of 2.33 eV that is near the real gap, or above it, gives other strengths, by resonance.", "Polar modes are given at their transverse frequencies, with only the Raman area that is scattered within about 15 cm⁻¹ of those. Their longitudinal and oblique waves scatter at other frequencies, up to 274 cm⁻¹, and are left out of the lines, the total and the shares.", "The remaining notes are on the crystal's structure and ground state.", "Only estimates put some other structures of this formula higher, so one may still be lower. They rest partly on a stored DFT result in the DFT code's r²SCAN+D4, shifted by a fit to the scale of the DFT code's r²SCAN+rVV10, and partly on a structure that a learned potential relaxed, and DFT didn't."]}, "run_times": {"this_property": ["r²SCAN+rVV10 finite-difference Γ-point phonons with their ground state (7 atoms, 5×5×5 k-mesh): 34 s on 16 vCPUs (AMD EPYC).", "r²SCAN DFPT permittivity and Born charges with their ground state (7 atoms, 5×5×5 k-mesh, further k-points of its own for the field's response): 23 s on 16 vCPUs (AMD EPYC).", "r²SCAN DFPT Raman tensors and χ⁽²⁾ with their ground state (7 atoms, 4×4×4 k-mesh, 7×7×7 k-mesh for the density and further k-points of its own for the field's response): 2.7 min on 16 vCPUs (AMD EPYC).", "Together these used 59 vCPU-minutes."]}}